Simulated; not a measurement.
{"material": "amorphous SiO₂/largely crystalline HfO₂ with an oxide layer of 75% Zr and 25% Ca", "family": "dipole layers between amorphous silica and largely crystalline hafnia", "design": {"dopant": "Zr", "codopant": "Ca", "share": 25}, "added_cations_1e14_per_cm2": {"Ca": 1.81, "Zr": 5.44}, "method": "Learned potentials made this structure. NEP89 quenched the two films, and PET-MAD relaxed them, and then, with every mass set to 25 u, melted the middle of the stack at 5000 K, held it at 3200 K for 4.5 ps, cooled it to 1400 K in 9 ps and then to 100 K, and relaxed it. r²SCAN at 500 eV (PAW, Γ point, dipole correction) then relaxed it for up to 12 steps, towards 0.12 eV/Å. Atoms tagged 0 stayed where the potentials put them, and those tagged 2 moved as one body. The undoped stacks' and crystalline oxides' values were calculated beforehand in the DFT code, with the same PAW files. A threshold shift is the vacuum step of a blank, which is the same stack with a layer of HfO₂, less this stack's.", "check_against_measurements": "This method missed its check: for six elements, differences between mean shifts were 0.32 V off, where 0.25 was allowed and predicting no change gives 0.44. That supports a large change's direction, and not its size. The other quantities are unchecked. No measured shift was compared for Ca. No measured shift was compared for Zr.", "limits": "There is no silicon channel, gate metal or fixed charge, and the layer was put at the interface by hand. The potentials have no explicit long-range electrostatics. PET-MAD's energies favour large dipoles more than r²SCAN's do, so it probably exaggerates differences between layers. The slab's free faces can set its gap. The melt's height is fixed by an assumed volume for each oxide, which the added thickness mostly repeats.", "note": "This is one small glass. Its step scatters from glass to glass by 0.6 to 1.2 V, depending on the layer, so only the mean of many is a prediction. A state's shares are as the DFT code divides it among the atoms, and another division would give other shares.", "zero_of_the_shifts": "The blank only adds HfO₂ to HfO₂, which should shift nothing, yet its vacuum step lies 0.26 ± 0.05 V from that of the stack with no layer, for an unknown cause. So the zero of these shifts is unsure by about that much, and those from the blank were mostly more negative than the measured ones.", "threshold_shift_of_all_cells_V": {"mean": -0.308, "standard_error": 0.065, "cells": 126, "mean_from_the_stack_with_no_layer": -0.053}, "r2SCAN": {"vacuum_step_hafnia_less_silica_eV": -0.923, "slab_gap_eV": 3.903, "highest_filled_state_shares": {"O": 0.93, "Si": 0.0, "Hf": 0.05, "Ca": 0.02, "Zr": 0.0}, "lowest_empty_state_shares": {"O": 0.33, "Si": 0.01, "Hf": 0.1, "Ca": 0.01, "Zr": 0.54}, "threshold_shift_V": -1.08, "largest_force_left_eV_per_angstrom": 0.058, "dopants": {"Ca": {"effective_coordination_number": 4.56, "oxygen_bond_angstrom": 2.328, "share_of_its_oxygens_on_Si": 0.4, "share_of_its_oxygens_on_Hf": 0.5}, "Zr": {"effective_coordination_number": 4.71, "oxygen_bond_angstrom": 2.047, "share_of_its_oxygens_on_Si": 0.55, "share_of_its_oxygens_on_Hf": 0.27}}, "Si_O_Si_bridges": 40, "oxygens_on_one_Si": 16, "O_O_bonds": 0}, "structure_from_the_learned_potentials": {"cell_angstrom": [10.5, 10.5, 30.0], "elements": "O O Si O Si Si Si O O O O Si O O O O O O O Si O Si O Si O Si Si O O Si O Si O O O O O Si O O Si O Si Si O O Si O O O O Si Si O O O Si O Si O O O O O O O O Si O Si Si O Hf O O Hf O Hf O O Hf O Hf O O O O O Hf Hf O O Hf O O O O Hf O O Hf O O O O O O O Hf Hf O O O O Hf O Hf O Hf Hf O O Hf Hf Hf O O Hf O O Hf O Hf O O O O Hf O Hf O O O O O Ca O O O O Zr Zr Ca O O O O O O O Zr Zr Zr Zr O O", "tags": "0111000110110110100101010110110110111100010001011111101100011000100111012211111112222121122112112121121111221221212222211222112122222111221121211111111111111111111111", "positions_angstrom": [[1.367, 3.552, 9.337], [0.102, 3.192, 14.457], [7.052, 4.594, 9.775], [4.322, 3.57, 11.573], [2.68, 0.043, 7.542], [1.785, 3.06, 7.84], [7.221, 2.867, 6.225], [5.703, 0.786, 14.166], [8.693, 8.645, 10.972], [1.906, 1.447, 7.774], [6.523, 9.62, 11.977], [5.374, 10.362, 12.826], [5.672, 4.278, 8.929], [0.212, 0.356, 14.518], [9.469, 5.405, 13.398], [3.459, 10.0, 8.888], [5.938, 3.308, 13.517], [0.466, 3.497, 6.915], [2.461, 7.602, 8.867], [0.722, 9.755, 13.497], [6.526, 1.433, 5.824], [3.305, 8.498, 12.616], [8.234, 2.994, 7.578], [7.653, 9.862, 10.843], [9.153, 5.465, 6.848], [5.479, 4.44, 12.379], [10.055, 9.276, 17.352], [6.089, 9.77, 7.058], [8.064, 0.861, 11.177], [4.979, 2.313, 14.403], [8.081, 5.749, 9.166], [10.302, 8.787, 11.008], [10.211, 2.092, 10.555], [5.876, 3.805, 6.438], [9.921, 6.388, 19.824], [0.388, 7.346, 11.404], [6.54, 4.989, 11.273], [1.019, 2.983, 10.796], [10.291, 7.312, 8.161], [7.688, 7.738, 7.636], [4.943, 3.433, 7.749], [8.766, 2.976, 12.531], [8.811, 6.591, 7.968], [9.366, 3.856, 6.695], [3.839, 0.305, 6.394], [4.748, 2.896, 15.888], [5.399, 0.698, 6.79], [2.212, 2.036, 11.33], [0.653, 4.106, 11.983], [5.814, 7.726, 16.244], [0.384, 8.24, 14.0], [9.942, 3.864, 13.174], [4.595, 7.011, 17.036], [5.242, 8.067, 8.848], [7.866, 3.231, 10.068], [4.854, 5.37, 17.253], [3.756, 8.474, 9.419], [8.5, 3.417, 5.306], [6.584, 8.789, 8.226], [4.531, 0.82, 11.819], [2.768, 7.06, 13.048], [1.533, 9.385, 7.245], [3.312, 3.668, 7.538], [7.314, 9.8, 9.274], [8.445, 2.246, 16.039], [0.505, 9.265, 9.638], [5.182, 1.82, 7.981], [8.699, 2.305, 11.058], [0.958, 10.033, 17.083], [3.626, 2.173, 12.055], [1.046, 8.33, 8.424], [0.023, 9.989, 12.062], [8.501, 9.666, 23.16], [5.003, 0.602, 24.687], [7.883, 7.914, 14.507], [1.771, 0.805, 18.507], [3.156, 9.922, 19.071], [5.223, 5.539, 19.467], [8.487, 9.19, 21.003], [4.938, 9.435, 20.949], [10.319, 2.635, 20.542], [10.248, 5.534, 22.878], [1.496, 4.415, 23.164], [3.251, 0.278, 22.875], [3.249, 5.526, 22.869], [1.52, 9.396, 21.029], [10.251, 0.283, 22.867], [6.705, 4.072, 18.929], [1.309, 5.454, 19.48], [6.751, 7.002, 24.26], [1.499, 0.6, 24.688], [10.016, 7.83, 16.631], [5.096, 0.268, 18.963], [1.496, 3.042, 24.638], [10.314, 3.989, 19.053], [8.66, 5.365, 17.104], [4.996, 3.044, 24.642], [8.546, 5.149, 19.091], [3.248, 3.0, 22.682], [6.74, 9.422, 19.031], [6.797, 2.717, 20.543], [8.498, 5.854, 24.694], [1.619, 7.41, 18.627], [1.473, 4.111, 21.061], [1.732, 6.826, 20.96], [3.554, 2.054, 18.57], [10.249, 8.257, 22.681], [6.75, 8.255, 22.677], [6.548, 8.187, 20.606], [10.25, 7.004, 24.266], [5.0, 5.852, 24.683], [4.859, 6.901, 20.904], [10.251, 3.007, 22.68], [8.464, 4.101, 20.957], [3.251, 6.999, 24.257], [3.25, 8.252, 22.673], [10.252, 1.75, 24.262], [6.752, 0.283, 22.87], [6.751, 1.748, 24.265], [3.366, 2.878, 20.593], [8.548, 1.536, 20.859], [8.501, 0.601, 24.688], [1.5, 9.666, 23.159], [3.25, 1.749, 24.266], [0.034, 8.114, 20.63], [5.118, 4.178, 21.031], [8.5, 8.296, 24.633], [3.202, 8.245, 20.384], [4.999, 8.294, 24.631], [8.502, 3.042, 24.635], [5.0, 4.411, 23.163], [6.751, 5.53, 22.872], [8.5, 4.418, 23.165], [10.234, 1.23, 18.937], [3.315, 4.49, 19.242], [3.346, 7.285, 16.051], [1.502, 8.294, 24.632], [5.001, 9.665, 23.159], [4.995, 1.672, 20.656], [8.457, 0.148, 19.341], [1.502, 5.853, 24.689], [6.914, 1.438, 18.932], [6.745, 3.004, 22.684], [7.08, 6.549, 19.55], [0.594, 5.969, 15.146], [6.918, 3.8, 16.51], [4.418, 7.426, 18.594], [3.716, 8.489, 11.041], [5.072, 5.769, 13.168], [1.81, 5.102, 17.373], [1.505, 6.974, 16.65], [10.253, 1.782, 15.85], [6.795, 9.968, 16.082], [7.154, 5.488, 14.98], [3.514, 2.245, 13.685], [1.605, 2.29, 16.964], [8.794, 10.245, 17.093], [9.898, 9.074, 18.963], [5.105, 0.206, 17.088], [1.701, 1.693, 20.399], [3.196, 3.563, 17.241], [8.993, 6.369, 15.35], [6.143, 7.012, 14.353], [0.863, 6.506, 13.128], [2.322, 9.7, 13.1], [4.701, 8.95, 13.423]]}, "structure_after_r2SCAN": {"cell_angstrom": [10.5, 10.5, 30.0], "elements": "O O Si O Si Si Si O O O O Si O O O O O O O Si O Si O Si O Si Si O O Si O Si O O O O O Si O O Si O Si Si O O Si O O O O Si Si O O O Si O Si O O O O O O O O Si O Si Si O Hf O O Hf O Hf O O Hf O Hf O O O O O Hf Hf O O Hf O O O O Hf O O Hf O O O O O O O Hf Hf O O O O Hf O Hf O Hf Hf O O Hf Hf Hf O O Hf O O Hf O Hf O O O O Hf O Hf O O O O O Ca O O O O Zr Zr Ca O O O O O O O Zr Zr Zr Zr O O", "tags": "0111000110110110100101010110110110111100010001011111101100011000100111012211111112222121122112112121121111221221212222211222112122222111221121211111111111111111111111", "positions_angstrom": [[1.367, 3.552, 9.337], [0.428, 2.934, 14.374], [7.074, 4.581, 9.781], [4.388, 3.619, 11.661], [2.68, 0.043, 7.542], [1.785, 3.06, 7.84], [7.221, 2.867, 6.225], [5.929, 0.742, 14.114], [8.74, 8.605, 10.939], [1.906, 1.447, 7.774], [6.58, 9.575, 11.942], [5.469, 10.325, 12.823], [5.672, 4.278, 8.929], [0.298, 0.08, 14.666], [9.669, 5.249, 13.514], [3.459, 10.0, 8.888], [6.175, 3.264, 13.426], [0.466, 3.497, 6.915], [2.461, 7.602, 8.867], [0.724, 9.544, 13.545], [6.526, 1.433, 5.824], [3.387, 8.435, 12.634], [8.234, 2.994, 7.578], [7.71, 9.838, 10.828], [9.153, 5.465, 6.848], [5.605, 4.458, 12.424], [10.683, 9.215, 17.362], [6.089, 9.77, 7.058], [8.14, 0.834, 11.156], [5.285, 2.268, 14.373], [8.081, 5.749, 9.166], [10.348, 8.731, 11.012], [10.298, 2.058, 10.578], [5.876, 3.805, 6.438], [10.511, 6.256, 20.109], [0.472, 7.277, 11.319], [6.572, 5.036, 11.254], [1.111, 2.944, 10.804], [10.291, 7.312, 8.161], [7.688, 7.738, 7.636], [4.943, 3.433, 7.749], [8.913, 2.897, 12.577], [8.811, 6.591, 7.968], [9.366, 3.856, 6.695], [3.839, 0.305, 6.394], [5.207, 2.858, 15.867], [5.399, 0.698, 6.79], [2.332, 2.054, 11.374], [0.764, 4.082, 11.977], [6.241, 7.71, 16.47], [0.313, 7.99, 13.863], [10.132, 3.712, 13.243], [5.032, 6.885, 17.154], [5.242, 8.067, 8.848], [7.924, 3.24, 10.125], [5.465, 5.293, 17.346], [3.756, 8.474, 9.419], [8.5, 3.417, 5.306], [6.584, 8.789, 8.226], [4.611, 0.816, 11.843], [2.888, 6.963, 13.017], [1.533, 9.385, 7.245], [3.312, 3.668, 7.538], [7.314, 9.8, 9.274], [9.026, 2.346, 16.283], [0.505, 9.265, 9.638], [5.182, 1.82, 7.981], [8.78, 2.281, 11.083], [1.621, 9.92, 17.173], [3.745, 2.188, 12.126], [1.046, 8.33, 8.424], [0.07, 9.898, 12.108], [9.196, 9.609, 23.206], [5.698, 0.545, 24.733], [8.078, 7.953, 14.593], [2.42, 0.7, 18.585], [3.863, 9.845, 19.133], [5.84, 5.486, 19.54], [9.175, 9.16, 21.047], [5.687, 9.425, 21.02], [10.966, 2.615, 20.59], [10.943, 5.477, 22.925], [2.191, 4.358, 23.21], [3.946, 0.221, 22.922], [3.944, 5.468, 22.915], [2.181, 9.35, 21.056], [10.946, 0.226, 22.914], [7.353, 4.041, 18.994], [1.938, 5.376, 19.429], [7.446, 6.944, 24.307], [2.194, 0.543, 24.735], [10.535, 7.872, 16.488], [5.777, 0.258, 18.99], [2.191, 2.985, 24.684], [10.933, 3.941, 19.048], [9.204, 5.475, 17.134], [5.69, 2.987, 24.688], [9.176, 5.137, 19.13], [3.943, 2.943, 22.728], [7.396, 9.366, 19.031], [7.468, 2.677, 20.603], [9.193, 5.797, 24.741], [1.779, 7.176, 18.424], [2.11, 4.083, 21.099], [2.484, 6.832, 20.777], [4.168, 1.956, 18.618], [10.944, 8.2, 22.728], [7.444, 8.198, 22.724], [7.279, 8.154, 20.644], [10.945, 6.947, 24.312], [5.695, 5.795, 24.73], [5.596, 6.903, 20.944], [10.946, 2.95, 22.727], [9.127, 4.042, 20.993], [3.946, 6.942, 24.303], [3.945, 8.194, 22.719], [10.946, 1.693, 24.308], [7.446, 0.226, 22.916], [7.446, 1.691, 24.312], [4.0, 2.827, 20.636], [9.215, 1.491, 20.927], [9.196, 0.543, 24.734], [2.195, 9.608, 23.206], [3.945, 1.692, 24.312], [0.696, 8.046, 20.622], [5.762, 4.148, 21.08], [9.194, 8.239, 24.68], [3.949, 8.259, 20.52], [5.694, 8.236, 24.677], [9.197, 2.985, 24.682], [5.694, 4.354, 23.209], [7.446, 5.473, 22.918], [9.195, 4.36, 23.212], [10.902, 1.152, 19.029], [3.914, 4.401, 19.263], [3.88, 7.048, 16.022], [2.197, 8.237, 24.678], [5.696, 9.608, 23.206], [5.65, 1.651, 20.681], [9.126, 0.122, 19.395], [2.197, 5.796, 24.736], [7.59, 1.402, 19.003], [7.44, 2.946, 22.731], [7.699, 6.523, 19.546], [0.959, 5.852, 15.05], [7.386, 3.794, 16.613], [4.705, 7.24, 18.698], [3.732, 8.487, 11.039], [5.284, 5.74, 13.32], [2.404, 4.94, 17.314], [1.963, 6.758, 16.516], [10.713, 1.645, 15.966], [7.437, 9.772, 16.203], [7.498, 5.493, 15.088], [3.753, 2.243, 13.765], [2.168, 2.137, 17.006], [9.49, 10.307, 17.138], [10.439, 8.955, 18.958], [5.804, 0.25, 17.117], [2.349, 1.651, 20.457], [3.738, 3.417, 17.262], [9.365, 6.436, 15.338], [6.382, 6.951, 14.543], [1.017, 6.314, 12.965], [2.331, 9.529, 13.192], [4.758, 8.948, 13.416]]}, "run_times": ["melt and quench of 2 cells with the learned potential PET-MAD, 64 runs (166 atoms): 1,982 to 6,646 s each on 4 vCPUs (AMD EPYC, Intel Xeon).", "r²SCAN relaxation, 126 runs (166 atoms): 110 to 870 s each on 16 vCPUs (AMD EPYC, Intel Xeon).", "HSE06 single point, 4 runs (166 atoms): 451 to 991 s each on 16 vCPUs (AMD EPYC, Intel Xeon)."]}